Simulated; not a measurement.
{"material": "amorphous SiO₂/largely crystalline HfO₂ with an oxide layer of 50% Al and 50% Ga", "family": "dipole layers between amorphous silica and largely crystalline hafnia", "design": {"dopant": "Ga", "codopant": "Al", "share": 50}, "added_cations_1e14_per_cm2": {"Al": 3.63, "Ga": 3.63}, "method": "Learned potentials made this structure. NEP89 quenched the two films, and PET-MAD relaxed them, and then, with every mass set to 25 u, melted the middle of the stack at 5000 K, held it at 3200 K for 4.5 ps, cooled it to 1400 K in 9 ps and then to 100 K, and relaxed it. r²SCAN at 500 eV (PAW, Γ point, dipole correction) then relaxed it for up to 12 steps, towards 0.12 eV/Å. Atoms tagged 0 stayed where the potentials put them, and those tagged 2 moved as one body. The undoped stacks' and crystalline oxides' values were calculated beforehand in the DFT code, with the same PAW files. A threshold shift is the vacuum step of a blank, which is the same stack with a layer of HfO₂, less this stack's.", "check_against_measurements": "This method missed its check: for six elements, differences between mean shifts were 0.32 V off, where 0.25 was allowed and predicting no change gives 0.44. That supports a large change's direction, and not its size. The other quantities are unchecked. Measured with Al alone, in other stacks: +40 mV for each 10¹⁴/cm² (Suarez-Segovia et al., IEEE Electron Device Letters), and +0.12 V for 0.56 nm of its oxide (Zheng et al., IEEE Transactions on Electron Devices, 2022). No measured shift was compared for Ga.", "limits": "There is no silicon channel, gate metal or fixed charge, and the layer was put at the interface by hand. The potentials have no explicit long-range electrostatics. PET-MAD's energies favour large dipoles more than r²SCAN's do, so it probably exaggerates differences between layers. The slab's free faces can set its gap. The melt's height is fixed by an assumed volume for each oxide, which the added thickness mostly repeats.", "note": "This is one small glass. Its step scatters from glass to glass by 0.6 to 1.2 V, depending on the layer, so only the mean of many is a prediction. A state's shares are as the DFT code divides it among the atoms, and another division would give other shares.", "zero_of_the_shifts": "The blank only adds HfO₂ to HfO₂, which should shift nothing, yet its vacuum step lies 0.26 ± 0.05 V from that of the stack with no layer, for an unknown cause. So the zero of these shifts is unsure by about that much, and those from the blank were mostly more negative than the measured ones.", "threshold_shift_of_all_cells_V": {"mean": 0.173, "standard_error": 0.076, "cells": 128, "mean_from_the_stack_with_no_layer": 0.437}, "r2SCAN": {"vacuum_step_hafnia_less_silica_eV": -1.144, "slab_gap_eV": 4.189, "highest_filled_state_shares": {"Si": 0.01, "O": 0.94, "Hf": 0.02, "Al": 0.01, "Ga": 0.02}, "lowest_empty_state_shares": {"Si": 0.0, "O": 0.4, "Hf": 0.58, "Al": 0.0, "Ga": 0.01}, "threshold_shift_V": -0.697, "largest_force_left_eV_per_angstrom": 0.088, "dopants": {"Al": {"effective_coordination_number": 3.91, "oxygen_bond_angstrom": 1.771, "share_of_its_oxygens_on_Si": 0.29, "share_of_its_oxygens_on_Hf": 0.57}, "Ga": {"effective_coordination_number": 3.95, "oxygen_bond_angstrom": 1.866, "share_of_its_oxygens_on_Si": 0.29, "share_of_its_oxygens_on_Hf": 0.5}}, "Si_O_Si_bridges": 43, "oxygens_on_one_Si": 9, "O_O_bonds": 0}, "structure_from_the_learned_potentials": {"cell_angstrom": [10.5, 10.5, 29.0], "elements": "Si O O O O Si Si O O O Si O Si O O Si Si O Si Si O O O O O O O Si O O Si O O O O O O O Si O Si Si O O Si O Si O O O O Si O O O O Si O O O Si O O Si O O Si O O Si Si Si O O O O Hf O O Hf Hf O O O O O Hf O O O O O Hf O O O Hf O O O O O O Hf O O Hf Hf Hf O O O O O Hf O O Hf Hf Hf O O Hf O O Hf O O O O Hf Hf O O Hf O Hf O Hf Hf O Hf Hf O O Al Al O O O O O Ga Ga O O O Al Ga O O Ga O Al", "tags": "11111010010010001101010101001101001111001001101010010010000111100101101111211121121112111212112221221111212212122111111222222121212211222212222211111111111111111111", "positions_angstrom": [[0.948, 3.791, 11.358], [5.085, 7.075, 12.249], [2.337, 9.19, 13.964], [8.428, 8.978, 12.358], [7.418, 6.697, 13.164], [1.683, 9.349, 6.127], [9.076, 7.118, 9.733], [3.358, 4.165, 8.723], [4.925, 0.256, 5.885], [8.422, 8.623, 9.881], [9.61, 0.079, 6.312], [5.833, 0.377, 8.352], [3.459, 1.757, 11.465], [0.012, 7.313, 9.004], [5.95, 8.423, 5.556], [5.747, 9.278, 8.622], [8.769, 2.221, 10.188], [2.115, 6.778, 14.913], [7.364, 8.308, 6.4], [6.51, 1.454, 11.988], [2.105, 6.207, 7.971], [0.681, 8.782, 16.016], [8.967, 1.576, 6.134], [9.203, 2.603, 14.617], [4.511, 8.769, 7.676], [5.376, 8.59, 10.05], [7.072, 8.589, 7.983], [4.584, 9.181, 6.082], [9.176, 0.494, 10.668], [2.306, 2.898, 11.637], [1.116, 0.447, 8.432], [4.981, 2.014, 12.004], [8.209, 4.13, 6.824], [3.106, 8.949, 5.404], [7.895, 8.742, 15.863], [3.462, 8.651, 16.192], [7.524, 2.502, 11.172], [6.7, 0.074, 11.051], [8.014, 2.541, 7.056], [8.266, 6.064, 8.724], [5.976, 7.331, 13.619], [0.682, 6.831, 7.599], [0.907, 7.991, 6.521], [0.202, 1.313, 12.526], [4.371, 7.616, 10.926], [1.533, 2.036, 8.418], [8.046, 9.703, 10.998], [8.243, 2.182, 8.628], [3.804, 6.404, 9.999], [2.145, 10.183, 7.439], [6.48, 2.259, 6.648], [0.25, 0.239, 11.362], [10.131, 0.107, 7.869], [10.202, 5.732, 6.943], [7.045, 1.136, 13.443], [7.892, 6.78, 6.23], [8.597, 5.654, 7.174], [3.987, 2.076, 7.458], [8.492, 9.428, 5.992], [1.479, 4.984, 10.341], [2.152, 8.331, 15.321], [0.704, 9.339, 12.008], [10.144, 3.03, 10.513], [5.31, 1.259, 7.089], [0.48, 10.253, 5.433], [3.648, 1.688, 9.872], [3.064, 2.584, 8.656], [1.129, 0.189, 10.011], [3.058, 8.421, 11.404], [2.675, 5.5, 9.29], [2.312, 9.415, 12.399], [8.791, 7.372, 12.701], [3.708, 0.992, 16.705], [3.636, 2.683, 19.782], [1.984, 9.289, 21.782], [7.304, 0.203, 19.907], [7.519, 9.543, 17.677], [0.224, 7.922, 19.852], [8.982, 9.289, 21.78], [3.622, 9.794, 17.788], [2.083, 6.961, 19.503], [3.734, 8.963, 23.595], [1.994, 5.593, 17.947], [0.262, 5.409, 19.864], [8.86, 2.895, 17.63], [1.979, 1.316, 21.58], [0.161, 4.26, 18.154], [0.164, 2.742, 19.536], [3.761, 5.413, 19.906], [5.483, 4.037, 21.78], [7.299, 2.694, 19.715], [8.984, 4.041, 21.784], [5.528, 6.79, 19.497], [7.183, 0.764, 16.159], [3.732, 1.27, 23.535], [0.232, 6.522, 23.545], [3.734, 10.402, 22.064], [8.956, 5.402, 18.018], [7.233, 6.521, 23.54], [1.984, 4.041, 21.779], [0.245, 0.185, 19.982], [5.595, 10.209, 18.129], [3.615, 0.211, 19.812], [5.509, 1.366, 19.445], [0.235, 3.711, 23.594], [3.992, 7.947, 19.354], [5.482, 7.817, 23.17], [0.232, 10.404, 22.065], [7.241, 4.136, 18.288], [7.231, 3.711, 23.596], [0.602, 4.573, 16.014], [0.232, 8.965, 23.594], [8.98, 1.317, 21.584], [2.013, 2.992, 17.761], [3.783, 4.07, 18.341], [9.331, 10.258, 14.539], [9.245, 6.658, 11.281], [8.95, 1.533, 19.46], [8.98, 6.854, 19.432], [8.982, 7.817, 23.171], [8.984, 6.568, 21.586], [3.734, 6.521, 23.542], [5.482, 2.566, 23.17], [5.48, 1.316, 21.584], [0.232, 1.271, 23.537], [1.924, 1.602, 19.52], [7.231, 8.962, 23.595], [9.79, 7.435, 13.939], [5.48, 6.564, 21.587], [9.197, 8.178, 17.904], [8.983, 2.566, 23.17], [1.982, 7.818, 23.174], [9.13, 0.221, 17.939], [7.228, 5.438, 19.944], [0.233, 5.156, 22.071], [5.484, 9.288, 21.778], [3.734, 5.155, 22.069], [7.233, 1.27, 23.541], [0.24, 9.372, 18.345], [7.233, 5.153, 22.069], [1.981, 6.568, 21.59], [1.983, 2.566, 23.166], [7.234, 10.404, 22.067], [3.732, 3.712, 23.594], [6.033, 8.917, 13.907], [5.487, 5.137, 15.98], [10.23, 1.16, 14.207], [1.55, 0.473, 17.795], [2.916, 0.402, 12.139], [5.468, 6.378, 14.818], [7.093, 7.945, 19.104], [3.817, 4.482, 16.195], [2.252, 5.458, 16.057], [7.887, 2.428, 15.921], [0.448, 4.275, 12.812], [6.888, 4.015, 16.134], [2.001, 8.506, 18.262], [9.591, 8.637, 15.194], [7.238, 10.16, 14.596], [5.559, 5.555, 17.814], [5.469, 2.96, 18.129], [0.215, 3.687, 14.5], [1.122, 1.906, 15.092], [2.128, 1.639, 16.521]]}, "structure_after_r2SCAN": {"cell_angstrom": [10.5, 10.5, 29.0], "elements": "Si O O O O Si Si O O O Si O Si O O Si Si O Si Si O O O O O O O Si O O Si O O O O O O O Si O Si Si O O Si O Si O O O O Si O O O O Si O O O Si O O Si O O Si O O Si Si Si O O O O Hf O O Hf Hf O O O O O Hf O O O O O Hf O O O Hf O O O O O O Hf O O Hf Hf Hf O O O O O Hf O O Hf Hf Hf O O Hf O O Hf O O O O Hf Hf O O Hf O Hf O Hf Hf O Hf Hf O O Al Al O O O O O Ga Ga O O O Al Ga O O Ga O Al", "tags": "11111010010010001101010101001101001111001001101010010010000111100101101111211121121112111212112221221111212212122111111222222121212211222212222211111111111111111111", "positions_angstrom": [[0.96, 3.803, 11.315], [5.019, 7.126, 12.259], [2.493, 9.163, 13.875], [8.478, 8.996, 12.335], [7.406, 6.722, 13.042], [1.683, 9.349, 6.127], [9.076, 7.121, 9.72], [3.358, 4.165, 8.723], [4.925, 0.256, 5.885], [8.44, 8.63, 9.865], [9.61, 0.079, 6.312], [5.833, 0.377, 8.352], [3.489, 1.789, 11.454], [0.012, 7.313, 9.004], [5.95, 8.423, 5.556], [5.747, 9.278, 8.622], [8.782, 2.234, 10.176], [2.216, 6.727, 14.742], [7.364, 8.308, 6.4], [6.54, 1.465, 11.968], [2.105, 6.207, 7.971], [0.818, 8.733, 15.901], [8.967, 1.576, 6.134], [9.312, 2.602, 14.54], [4.511, 8.769, 7.676], [5.409, 8.572, 10.043], [7.072, 8.589, 7.983], [4.584, 9.181, 6.082], [9.197, 0.511, 10.654], [2.338, 2.937, 11.601], [1.116, 0.447, 8.432], [5.01, 2.029, 12.003], [8.209, 4.13, 6.824], [3.106, 8.949, 5.404], [7.983, 8.73, 15.781], [3.58, 8.53, 16.093], [7.537, 2.52, 11.15], [6.729, 0.087, 11.025], [8.014, 2.541, 7.056], [8.266, 6.064, 8.724], [5.998, 7.374, 13.569], [0.682, 6.831, 7.599], [0.907, 7.991, 6.521], [0.243, 1.366, 12.47], [4.362, 7.63, 10.896], [1.533, 2.036, 8.418], [8.075, 9.717, 10.977], [8.243, 2.182, 8.628], [3.818, 6.389, 9.997], [2.145, 10.183, 7.439], [6.48, 2.259, 6.648], [0.269, 0.257, 11.346], [10.131, 0.107, 7.869], [10.202, 5.732, 6.943], [7.125, 1.145, 13.402], [7.892, 6.78, 6.23], [8.597, 5.654, 7.174], [3.987, 2.076, 7.458], [8.492, 9.428, 5.992], [1.465, 4.998, 10.303], [2.272, 8.267, 15.2], [0.726, 9.373, 12.025], [10.16, 3.041, 10.472], [5.31, 1.259, 7.089], [0.48, 10.253, 5.433], [3.67, 1.696, 9.864], [3.064, 2.584, 8.656], [1.142, 0.169, 10.0], [3.041, 8.477, 11.26], [2.675, 5.5, 9.29], [2.353, 9.435, 12.33], [8.813, 7.378, 12.662], [3.846, 0.919, 16.488], [3.806, 2.681, 19.643], [2.166, 9.29, 21.634], [7.483, 0.197, 19.746], [7.672, 9.55, 17.606], [0.386, 7.914, 19.722], [9.164, 9.29, 21.633], [3.785, 9.766, 17.618], [2.258, 6.951, 19.364], [3.916, 8.964, 23.447], [2.185, 5.593, 17.799], [0.459, 5.412, 19.708], [9.015, 2.885, 17.494], [2.161, 1.317, 21.433], [0.336, 4.254, 18.014], [0.342, 2.742, 19.384], [3.941, 5.407, 19.766], [5.665, 4.038, 21.633], [7.467, 2.692, 19.576], [9.166, 4.042, 21.636], [5.702, 6.781, 19.361], [7.305, 0.762, 16.095], [3.914, 1.271, 23.387], [0.414, 6.523, 23.398], [3.916, 10.403, 21.916], [9.131, 5.388, 17.882], [7.415, 6.522, 23.392], [2.166, 4.042, 21.631], [0.428, 0.194, 19.845], [5.742, 10.187, 18.006], [3.777, 0.204, 19.65], [5.668, 1.355, 19.299], [0.417, 3.712, 23.446], [4.176, 7.931, 19.196], [5.664, 7.818, 23.023], [0.414, 10.405, 21.917], [7.408, 4.128, 18.154], [7.413, 3.712, 23.448], [0.757, 4.57, 15.912], [0.414, 8.966, 23.446], [9.162, 1.318, 21.436], [2.205, 2.974, 17.613], [3.958, 4.058, 18.204], [9.452, 10.25, 14.488], [9.275, 6.657, 11.256], [9.127, 1.543, 19.319], [9.156, 6.842, 19.286], [9.164, 7.818, 23.024], [9.166, 6.569, 21.439], [3.916, 6.522, 23.395], [5.664, 2.566, 23.022], [5.662, 1.317, 21.436], [0.414, 1.272, 23.389], [2.099, 1.588, 19.373], [7.413, 8.963, 23.447], [9.806, 7.402, 13.9], [5.662, 6.565, 21.439], [9.364, 8.168, 17.758], [9.165, 2.567, 23.022], [2.164, 7.819, 23.027], [9.303, 0.213, 17.818], [7.404, 5.431, 19.798], [0.415, 5.157, 21.924], [5.666, 9.288, 21.631], [3.916, 5.156, 21.922], [7.415, 1.271, 23.394], [0.406, 9.362, 18.227], [7.415, 5.154, 21.921], [2.163, 6.569, 21.442], [2.165, 2.567, 23.019], [7.416, 10.405, 21.92], [3.914, 3.713, 23.447], [6.096, 8.956, 13.847], [5.634, 5.124, 15.867], [10.329, 1.161, 14.158], [1.703, 0.47, 17.648], [2.927, 0.434, 12.102], [5.548, 6.422, 14.782], [7.271, 7.934, 18.995], [3.979, 4.448, 16.054], [2.426, 5.436, 15.916], [7.991, 2.417, 15.815], [0.468, 4.314, 12.753], [7.032, 4.017, 15.998], [2.172, 8.52, 18.168], [9.686, 8.622, 15.145], [7.331, 10.157, 14.538], [5.722, 5.53, 17.682], [5.634, 2.928, 17.98], [0.31, 3.684, 14.423], [1.242, 1.913, 14.984], [2.288, 1.624, 16.374]]}, "run_times": ["melt and quench of 2 cells with the learned potential PET-MAD, 64 runs (164 atoms): 2,013 to 5,082 s each on 4 vCPUs (AMD EPYC, Intel Xeon).", "r²SCAN relaxation, 128 runs (164 atoms): 107 to 628 s each on 16 vCPUs (AMD EPYC, Intel Xeon).", "HSE06 single point, 4 runs (164 atoms): 346 to 918 s each on 16 vCPUs (AMD EPYC, Intel Xeon)."]}